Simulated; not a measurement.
{"material": "amorphous SiO₂/largely crystalline HfO₂ with an oxide layer of Hg, at 10.9×10¹⁴ cations/cm²", "family": "thinner and thicker dipole layers between amorphous silica and largely crystalline hafnia", "design": {"dopant": "Hg", "codopant": null, "share": 50, "cations": 12}, "added_cations_1e14_per_cm2": {"Hg": 10.88}, "method": "Learned potentials made this structure. NEP89 quenched the two films, and PET-MAD relaxed them, and then, with every mass set to 25 u, melted the middle of the stack at 5000 K, held it at 3200 K for 4.5 ps, cooled it to 1400 K in 9 ps and then to 100 K, and relaxed it. r²SCAN at 500 eV (PAW, Γ point, dipole correction) then relaxed it for up to 12 steps, towards 0.12 eV/Å. Atoms tagged 0 stayed where the potentials put them, and those tagged 2 moved as one body. The undoped stacks' and crystalline oxides' values were calculated beforehand in the DFT code, with the same PAW files. A threshold shift is the vacuum step of a blank, which is the same stack with a layer of HfO₂, less this stack's. The blank's layer has as many cations as this one. What HSE06 adds to the blank is taken from a blank with eight. No cell was tested for whether bonds still join the silica to the hafnia.", "check_against_measurements": "At this dose the method failed its check. With La, Al and Y, mean shifts from the blank were 0.37 V off, where predicting no shift gives 0.29, though the three came out in the measured order. From the stack with no layer, which wasn't the check's zero, they were 0.20 V off. The measured values were interpolated or scaled from other doses, and the other elements and quantities are unchecked at this one. No measured shift was compared for Hg.", "limits": "There is no silicon channel, gate metal or fixed charge, and the layer was put at the interface by hand. The potentials have no explicit long-range electrostatics. PET-MAD's energies favour large dipoles more than r²SCAN's do, so it probably exaggerates differences between layers. The slab's free faces can set its gap. The melt's height is fixed by an assumed volume for each oxide, which the added thickness mostly repeats.", "note": "This is one small glass. Its step scatters from glass to glass by 0.6 to 1.2 V, depending on the layer, so only the mean of many is a prediction. A state's shares are as the DFT code divides it among the atoms, and another division would give other shares.", "zero_of_the_shifts": "The blank only adds HfO₂ to HfO₂, which should shift nothing, yet its vacuum step lies 0.41 ± 0.05 V from that of the stack with no layer, for an unknown cause. So the zero of these shifts is unsure by about that much, and those from the blank were mostly more negative than the measured ones.", "r2SCAN": {"vacuum_step_hafnia_less_silica_eV": -0.955, "slab_gap_eV": 1.334, "highest_filled_state_shares": {"O": 0.95, "Si": 0.0, "Hf": 0.05, "Hg": 0.0}, "lowest_empty_state_shares": {"O": 0.52, "Si": 0.01, "Hf": 0.03, "Hg": 0.45}, "threshold_shift_V": -0.702, "largest_force_left_eV_per_angstrom": 0.723, "dopants": {"Hg": {"effective_coordination_number": 2.47, "oxygen_bond_angstrom": 2.072, "share_of_its_oxygens_on_Si": 0.19, "share_of_its_oxygens_on_Hf": 0.62}}, "Si_O_Si_bridges": 45, "oxygens_on_one_Si": 7, "O_O_bonds": 0}, "structure_from_the_learned_potentials": {"cell_angstrom": [10.5, 10.5, 30.0], "elements": "O O O O O O O O Si O Si O O O Si O Si O O Si O Si O O Si Si Si O O O Si O O O Si O Si O O O Si O O O O O O O O Si Si Si Si O Si O O O O Si O O Si O Si O Si O O O Si Si Hf O O Hf Hf O O O O Hf O O O O O Hf O Hf O O O O Hf O O Hf O Hf O Hf O O O O O O Hf O O O O Hf Hf Hf O Hf O O Hf O O O Hf O Hf O O O Hf Hf O O Hf O Hf O O O Hf O Hf O O Hg O Hg O Hg Hg O O Hg Hg Hg Hg O O O Hg Hg O O O Hg Hg O", "tags": "001010101101101100101000000111100101010101101000101000101111001110101011212122221212212111121121211212122211222212112122112122122122112111121211111111111111111111111111", "positions_angstrom": [[5.346, 7.885, 5.334], [6.791, 5.822, 5.735], [7.887, 9.06, 11.742], [0.037, 2.566, 6.55], [6.438, 8.571, 9.622], [3.437, 4.273, 7.969], [8.734, 5.014, 11.996], [1.665, 0.792, 5.582], [3.78, 8.554, 11.234], [7.406, 0.521, 10.401], [1.586, 2.216, 6.344], [7.275, 4.873, 9.77], [0.078, 8.202, 11.25], [2.336, 8.826, 7.08], [8.442, 0.414, 9.181], [1.583, 3.069, 9.713], [7.77, 0.373, 6.182], [4.191, 5.452, 5.71], [10.326, 3.083, 11.503], [1.474, 7.513, 7.557], [5.768, 2.838, 11.694], [8.383, 5.905, 6.004], [7.542, 0.557, 7.778], [5.347, 9.317, 7.53], [9.937, 8.491, 5.794], [5.214, 8.133, 8.645], [2.143, 9.734, 5.719], [1.666, 0.934, 13.648], [3.951, 4.761, 14.743], [3.918, 8.362, 9.603], [0.376, 2.113, 10.295], [5.153, 6.782, 7.729], [8.458, 3.424, 7.869], [3.348, 1.839, 11.985], [2.932, 2.97, 8.784], [5.153, 0.283, 10.893], [5.375, 6.476, 6.132], [8.481, 6.982, 10.401], [8.534, 5.994, 7.629], [2.714, 7.328, 11.545], [9.028, 3.075, 6.371], [2.851, 9.741, 11.867], [9.892, 4.754, 9.571], [8.937, 9.77, 5.883], [0.826, 5.68, 11.432], [9.098, 7.178, 5.257], [3.725, 9.862, 5.278], [1.899, 6.135, 6.777], [9.687, 1.519, 9.354], [8.52, 4.809, 8.739], [9.028, 8.478, 10.701], [2.922, 4.879, 6.538], [5.168, 9.394, 5.902], [10.449, 7.977, 7.248], [0.624, 4.543, 19.848], [0.84, 8.941, 5.015], [9.161, 9.446, 9.392], [1.027, 0.829, 11.031], [10.108, 1.886, 18.613], [2.206, 0.666, 12.115], [6.382, 10.398, 5.469], [2.355, 1.893, 7.73], [1.268, 7.128, 10.802], [4.194, 2.434, 9.611], [6.429, 9.608, 10.947], [8.192, 1.866, 5.674], [4.72, 1.816, 11.015], [2.261, 3.598, 5.746], [1.464, 7.188, 9.174], [8.988, 4.465, 5.519], [10.111, 4.661, 11.177], [7.593, 5.801, 11.081], [4.043, 2.411, 24.56], [1.382, 3.262, 15.98], [2.754, 4.164, 24.93], [1.772, 8.741, 17.126], [1.378, 4.163, 23.46], [0.256, 9.413, 23.164], [8.035, 5.906, 22.97], [8.03, 9.408, 22.969], [2.607, 1.81, 18.971], [4.04, 9.411, 24.561], [6.017, 7.401, 17.234], [5.509, 5.912, 23.162], [5.194, 7.661, 24.981], [9.551, 4.638, 20.114], [2.782, 9.411, 22.978], [0.806, 5.12, 16.518], [6.946, 5.993, 19.343], [5.736, 0.556, 19.652], [1.224, 0.128, 16.669], [8.0, 7.66, 24.922], [7.046, 0.426, 21.133], [9.202, 4.781, 16.819], [1.377, 7.664, 23.462], [6.019, 4.19, 17.652], [2.749, 0.661, 24.932], [3.036, 9.543, 20.864], [9.865, 9.762, 19.979], [4.045, 5.911, 24.558], [6.802, 7.678, 21.288], [6.629, 4.162, 23.455], [4.613, 9.448, 19.276], [10.44, 7.664, 24.985], [5.196, 4.162, 24.983], [2.752, 7.664, 24.933], [1.44, 3.904, 21.111], [8.784, 1.832, 14.112], [9.288, 9.411, 24.553], [2.785, 5.915, 22.977], [0.258, 2.413, 23.164], [5.504, 9.413, 23.165], [6.742, 4.302, 21.285], [9.29, 2.412, 24.554], [5.613, 7.668, 19.542], [0.329, 8.049, 19.738], [5.192, 0.662, 24.985], [3.141, 2.272, 20.849], [7.998, 0.664, 24.918], [10.438, 0.662, 24.982], [1.245, 1.949, 17.643], [6.452, 0.886, 17.724], [8.001, 4.164, 24.931], [8.89, 9.231, 15.178], [6.621, 0.663, 23.453], [8.032, 2.42, 22.97], [8.237, 9.267, 20.905], [0.261, 5.914, 23.169], [10.443, 4.16, 24.984], [1.797, 0.645, 21.34], [1.375, 0.663, 23.46], [9.29, 5.91, 24.556], [2.091, 6.601, 16.741], [1.638, 7.872, 21.368], [6.624, 7.663, 23.452], [10.491, 7.879, 17.713], [3.006, 6.108, 20.864], [9.313, 7.414, 20.878], [4.306, 0.612, 21.186], [2.784, 2.409, 22.978], [8.144, 5.755, 20.907], [5.506, 2.413, 23.164], [5.521, 4.372, 19.661], [1.026, 4.037, 18.352], [3.441, 8.719, 15.99], [4.262, 10.395, 15.378], [4.919, 1.668, 14.733], [4.278, 6.415, 16.4], [5.051, 2.433, 19.648], [7.34, 2.215, 12.744], [7.531, 5.998, 16.998], [6.311, 6.166, 11.915], [3.92, 4.276, 20.97], [8.931, 3.386, 15.351], [2.883, 2.905, 14.226], [10.416, 0.086, 14.468], [8.071, 9.111, 17.159], [7.226, 9.07, 19.099], [5.261, 8.644, 11.885], [0.149, 5.649, 14.684], [8.286, 1.498, 18.145], [5.109, 5.377, 13.245], [4.164, 7.73, 21.073], [1.273, 6.064, 19.731], [4.322, 6.053, 19.215], [9.736, 7.396, 14.796], [5.5, 2.839, 16.295], [2.078, 8.994, 19.045]]}, "structure_after_r2SCAN": {"cell_angstrom": [10.5, 10.5, 30.0], "elements": "O O O O O O O O Si O Si O O O Si O Si O O Si O Si O O Si Si Si O O O Si O O O Si O Si O O O Si O O O O O O O O Si Si Si Si O Si O O O O Si O O Si O Si O Si O O O Si Si Hf O O Hf Hf O O O O Hf O O O O O Hf O Hf O O O O Hf O O Hf O Hf O Hf O O O O O O Hf O O O O Hf Hf Hf O Hf O O Hf O O O Hf O Hf O O O Hf Hf O O Hf O Hf O O O Hf O Hf O O Hg O Hg O Hg Hg O O Hg Hg Hg Hg O O O Hg Hg O O O Hg Hg O", "tags": "001010101101101100101000000111100101010101101000101000101111001110101011212122221212212111121121211212122211222212112122112122122122112111121211111111111111111111111111", "positions_angstrom": [[5.346, 7.885, 5.334], [6.791, 5.822, 5.735], [7.891, 9.055, 11.71], [0.037, 2.566, 6.55], [6.456, 8.52, 9.608], [3.437, 4.273, 7.969], [8.775, 5.063, 11.995], [1.665, 0.792, 5.582], [3.795, 8.506, 11.224], [7.385, 0.508, 10.386], [1.586, 2.216, 6.344], [7.297, 4.9, 9.789], [0.12, 8.234, 11.26], [2.336, 8.826, 7.08], [8.444, 0.441, 9.177], [1.579, 3.094, 9.701], [7.77, 0.373, 6.182], [4.191, 5.452, 5.71], [10.35, 3.084, 11.51], [1.474, 7.513, 7.557], [5.765, 2.618, 11.822], [8.383, 5.905, 6.004], [7.542, 0.557, 7.778], [5.347, 9.317, 7.53], [9.937, 8.491, 5.794], [5.214, 8.133, 8.645], [2.143, 9.734, 5.719], [1.522, 0.685, 13.568], [5.08, 4.04, 14.838], [3.928, 8.323, 9.6], [0.377, 2.13, 10.277], [5.153, 6.782, 7.729], [8.458, 3.424, 7.869], [3.326, 1.715, 11.98], [2.932, 2.97, 8.784], [5.126, 0.206, 10.751], [5.375, 6.476, 6.132], [8.562, 7.018, 10.344], [8.534, 5.994, 7.629], [2.738, 7.276, 11.54], [9.028, 3.075, 6.371], [2.826, 9.672, 11.793], [9.896, 4.745, 9.57], [8.937, 9.77, 5.883], [0.82, 5.7, 11.445], [9.098, 7.178, 5.257], [3.725, 9.862, 5.278], [1.899, 6.135, 6.777], [9.652, 1.57, 9.362], [8.52, 4.809, 8.739], [9.073, 8.514, 10.694], [2.922, 4.879, 6.538], [5.168, 9.394, 5.902], [10.449, 7.977, 7.248], [1.432, 3.556, 19.714], [0.84, 8.941, 5.015], [9.198, 9.494, 9.397], [1.046, 0.815, 10.925], [10.623, 1.022, 17.09], [2.13, 0.557, 12.078], [6.382, 10.398, 5.469], [2.355, 1.893, 7.73], [1.287, 7.132, 10.795], [4.18, 2.451, 9.65], [6.432, 9.563, 10.908], [8.192, 1.866, 5.674], [4.72, 1.721, 10.983], [2.261, 3.598, 5.746], [1.463, 7.189, 9.173], [8.988, 4.465, 5.519], [10.132, 4.654, 11.17], [7.67, 5.869, 11.052], [4.913, 1.364, 24.429], [2.574, 2.484, 15.887], [3.624, 3.117, 24.799], [2.645, 7.84, 16.965], [2.247, 3.116, 23.33], [1.125, 8.366, 23.033], [8.905, 4.859, 22.839], [8.899, 8.361, 22.838], [3.224, 0.894, 18.83], [4.909, 8.364, 24.43], [6.853, 6.449, 17.23], [6.378, 4.865, 23.032], [6.064, 6.614, 24.851], [10.38, 3.587, 20.054], [3.651, 8.364, 22.847], [1.675, 4.189, 16.418], [7.806, 4.947, 19.212], [6.569, -0.495, 19.501], [2.256, -0.808, 16.421], [8.869, 6.612, 24.791], [7.887, -0.608, 20.987], [10.066, 4.049, 16.447], [2.246, 6.617, 23.331], [7.022, 3.067, 17.539], [3.618, -0.386, 24.801], [3.912, 8.476, 20.752], [10.754, 8.785, 19.873], [4.915, 4.864, 24.427], [7.687, 6.645, 21.166], [7.498, 3.115, 23.324], [5.466, 8.363, 19.195], [11.31, 6.616, 24.855], [6.065, 3.114, 24.852], [3.621, 6.617, 24.803], [2.32, 2.957, 20.949], [8.943, 1.167, 13.869], [10.158, 8.364, 24.422], [3.655, 4.868, 22.846], [1.127, 1.366, 23.033], [6.374, 8.366, 23.034], [7.603, 3.254, 21.144], [10.16, 1.365, 24.423], [6.478, 6.616, 19.463], [1.204, 7.077, 19.594], [6.061, -0.385, 24.854], [3.948, 1.218, 20.679], [8.868, -0.383, 24.787], [11.308, -0.385, 24.851], [2.1, 1.035, 17.262], [6.954, -0.284, 17.466], [8.871, 3.117, 24.8], [9.756, 8.114, 15.0], [7.491, -0.384, 23.322], [8.902, 1.373, 22.839], [9.116, 8.275, 20.779], [1.13, 4.867, 23.038], [11.312, 3.113, 24.853], [2.659, -0.417, 21.2], [2.244, -0.384, 23.329], [10.159, 4.863, 24.425], [2.911, 5.686, 16.677], [2.481, 6.836, 21.212], [7.494, 6.616, 23.321], [11.313, 7.034, 17.524], [3.847, 5.01, 20.728], [10.162, 6.392, 20.636], [5.147, -0.419, 21.004], [3.653, 1.362, 22.848], [8.979, 4.747, 20.793], [6.375, 1.366, 23.034], [6.395, 3.288, 19.541], [1.652, 2.994, 18.203], [4.247, 7.774, 15.716], [4.968, 9.532, 15.147], [5.461, 0.888, 14.548], [5.051, 5.618, 16.554], [5.839, 1.375, 19.438], [7.407, 1.812, 12.724], [8.319, 5.042, 16.876], [6.391, 6.267, 11.884], [4.796, 3.205, 20.848], [9.594, 2.636, 15.038], [3.761, 2.562, 13.992], [10.839, -0.796, 14.303], [9.094, 7.994, 17.111], [8.091, 8.084, 18.983], [5.271, 8.657, 11.888], [1.281, 4.668, 14.482], [8.783, 0.432, 17.376], [5.7, 5.145, 13.315], [5.018, 6.626, 20.969], [2.114, 5.05, 19.523], [5.182, 4.976, 19.092], [10.783, 6.379, 14.57], [6.22, 1.938, 16.127], [2.958, 8.009, 18.887]]}, "run_times": ["melt and quench of 2 cells with the learned potential PET-MAD, 64 runs (168 atoms): 2,185 to 7,542 s each on 4 vCPUs (AMD EPYC, Intel Xeon).", "r²SCAN relaxation, 117 runs (168 atoms): 182 to 1,627 s each on 16 vCPUs (AMD EPYC, Intel Xeon).", "HSE06 single point, 3 runs (168 atoms): 560 to 1,955 s each on 16 vCPUs (AMD EPYC, Intel Xeon)."]}